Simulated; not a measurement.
{"fragment": "TiCpCl3", "formula": "TiC5H5Cl3", "covered_by": "Al*, 24 in the cell, or 17.1 a nm²", "abbreviations": {"Cp": "cyclopentadienyl, C5H5"}, "face": "Al₃Ti(110)", "about": "Part of a network of reactions for the thermal atomic layer deposition of Al3Ti on itself. The slab was cut from the crystal at rev-vdW-DF2's lattice (a = 3.833, c = 8.610 Å), and is 8.1 Å thick, with its lowest 57% of atoms held and Al outermost. In rev-vdW-DF2 it had the lowest surface energy of 23 endings of 9 low-index faces that aren't polar, each in its smallest cell, at chemical potentials midway between those of the film's equilibria with its two neighbouring solids. In rev-vdW-DF2's tests of this slab with Cl, CO and an adatom, a finer k-mesh than the energies' moved an energy of adsorption by up to 0.03 eV (1.9%), a wider cell (where the site was the same) by 0.007 eV (0.5%), and more held layers by 0.07 eV (4.5%), where the percentages are of those energies' mean size.", "method": "Plane-wave PAW DFT in our DFT code. rev-vdW-DF2 made the structures and vibrations, from starts that learned potentials proposed, and r²SCAN+rVV10, optB88-vdW and RPBE are single points on those structures. optB88-vdW is close kin to rev-vdW-DF2, so their agreement shows little. RPBE has no dispersion, so it binds large fragments too weakly, to the slab and to each other. A star marks what is adsorbed. Energies are electronic, with no zero-point energy unless they say so. PET-MAD ran with D3 dispersion. The slab is Al66Ti18, with its lowest 48 atoms held, in a cell of 1.40 nm² by 30 Å, with a dipole correction. Its k-mesh is 2×2 shifted for structures and 3×3 shifted for energies, which are extrapolated from a Gaussian smearing of 0.2 eV. Each energy had a search for lower electronic states. rev-vdW-DF2's also tested for a magnet, and the other methods have spin only where it found one. In a bond or a structure the slab's atoms are marked (s) and the layer's (l), and z is from the slab's highest atom under the layer alone. Atoms count as bonded within 1.22 times the sum of their covalent radii plus 0.1 Å, and hollows of different stacking aren't told apart. Wavenumbers are with the slab held still, so by the reduced mass the stretch of a bond to one of its atoms is too low, by up to about half where that atom is much the lighter. The layer is held still too, so the stretch of a heavy atom's bond to one of its light atoms can be several times too low. The layer serves as the surface. Its atoms stay near their places in the lowest arrangement found in which all touch the slab, and none of the slab's moves by over about 1.8 Å. Each energy is taken against that layer alone. Whatever the equation names is added to the whole layer. Whether such a layer would form, or last at a process's temperature, isn't tested here.", "the_layer_alone_in_rev-vdW-DF2": {"copies_by_their_bonds": {"Al to 1 Al": 12, "Al to 5 Al": 6, "Al to 4 Al and 1 Ti": 6}, "contacts_of_bonding_length_between_copies": {"Al–Al": 72}}, "known_errors": ["Against 9 binding energies of H, O and small molecules on Ru, Rh and Ir, derived from measurements, the mean absolute error was 0.33 eV (29% of the mean size) in rev-vdW-DF2, 0.49 (43%) in r²SCAN+rVV10, 0.33 (29%) in optB88-vdW and 0.29 (25%) in RPBE. In rev-vdW-DF2, all of them were too strong. RPBE's error is mostly that of NH₃ and two alkanes, which it binds too weakly or not at all. In rev-vdW-DF2, 7 differences between them of over 0.2 eV (0.61 on average) were 25% off, and 100% had the right sign. So rev-vdW-DF2 missed our pass mark (0.2 eV and 25%, with differences under 50% off and 85% right in sign). Trends between faces are barely tested. No measured case had a halogen, a precursor or a large ligand, or was on Mo or a compound.", "In all 26 whole reactions that were checked against tabulated enthalpies (of metal halides, carbonyls and RuO₄), all four methods put the way from the gaseous precursor to the film too far uphill, by a mean 1.6 to 1.9 eV a molecule (47% to 57% of the mean size). Their spread doesn't show this error, and how it's shared among the steps is unknown.", "That check is of clean faces. Among spectators only two values were checked, water's binding among O on Ru and CO's barrier to burning among O on Rh (with 0.44 of a layer, against the measured 0.5), and the mean absolute error was 0.18 eV (20% of the mean size) in rev-vdW-DF2, 0.33 (37%) in r²SCAN+rVV10, 0.18 (21%) in optB88-vdW and 0.27 (30%) in RPBE. These are too few for a pass.", "A lower arrangement may exist. A fragment that is no step's reactant has seldom had such a start.", "Of 161 random states and tops on covered faces, a search twice as long from another seed found one lower by over 0.1 eV for 29 (18%), by 1.12 eV at most, and only a higher one for 25. It found one for 1 of the 2 that had none.", "In 14 random cases with no spin in the narrower cells, VASP's r²SCAN+rVV10 gave the saddles' heights over their two ends within 0.008 eV of this program's on average (1.0% of their mean size), and 0.04 eV at worst."], "search": "The learned potential PET-MAD relaxed 112 starts, and then 96 changes to the lowest. The starts brought the free molecule down onto the layer, so a lower form may lie behind a barrier. Another learned potential relaxed the lowest again, with more starts. DFT relaxed 5 of the proposed structures.", "reaction": "TiCpCl3(g) → TiCpCl3*", "its_energy_eV": {"covered": {"rev-vdW-DF2": -0.77, "r²SCAN+rVV10": -0.87, "optB88-vdW": -0.91, "RPBE": 0.05, "range": "0.96 eV, 148% of their mean size (0.14 eV without RPBE)", "signs": "differ, but only by RPBE's"}, "clean": {"rev-vdW-DF2": -0.92, "r²SCAN+rVV10": -1.12, "optB88-vdW": -1.07, "RPBE": -0.1}}, "rise_from_the_clean_face_eV": {"rev-vdW-DF2": 0.16, "r²SCAN+rVV10": 0.25, "optB88-vdW": 0.15, "RPBE": 0.15, "range": "0.10 eV, 56% of their mean size (0.10 eV without RPBE)", "signs": "agree"}, "in_rev-vdW-DF2": {"bonded": "Cl to 1 Al (×2)", "bonded_on_the_clean_face": "Cl to 1 Al (×2)", "bonds_to_the_slab_Å": {"Cl13–Al(l)": [2.47], "Cl14–Al(l)": [2.53]}, "own_bonds_Å": {"Ti1–C2": 2.38, "Ti1–C4": 2.37, "C2–C4": 1.41, "Ti1–C6": 2.32, "C4–C6": 1.42, "Ti1–C8": 2.31, "C6–C8": 1.42, "Ti1–C10": 2.34, "C2–C10": 1.42, "C8–C10": 1.42, "Ti1–Cl12": 2.27, "Ti1–Cl13": 2.37, "Ti1–Cl14": 2.36}, "bader_charge_e": -0.86, "bader_charges_e": {"Ti1": 1.68, "C2": -0.12, "C4": -0.13, "C6": -0.15, "C8": -0.14, "C10": -0.15, "Cl12": -0.65, "Cl13": -0.76, "Cl14": -0.75}, "work_function_eV": {"the_layer_alone": 4.32, "with_it": 3.76}, "moment_of_the_cell_μB": 0.66, "wavenumbers_cm-1": "20 27 36 38 40 67 70 98 105 136 151 161 240 255 276 337 352 401 594 597 788 790 811 827 830 882 898 1005 1008 1054 1057 1121 1251 1353 1361 1424 1428 3136 3136 3148 3154 3161", "structure_Å": "Ti1 0.00 0.00 6.57; C2 0.19 -1.47 8.42; H3 0.57 -2.48 8.28; C4 -1.16 -1.07 8.33; H5 -2.00 -1.72 8.10; C6 -1.22 0.34 8.51; H7 -2.12 0.95 8.48; C8 0.11 0.80 8.73; H9 0.41 1.84 8.88; C10 0.98 -0.32 8.66; H11 2.07 -0.29 8.75; Cl12 0.90 1.93 5.79; Cl13 1.18 -1.66 5.36; Cl14 -1.94 -0.30 5.25; Al(l) 0.99 -1.42 2.91; Al(l) -1.77 -1.27 2.92"}, "doubts": ["Some of these results are doubtful; see the notes after them."], "notes_on_the_results": {"doubts": ["TiCpCl3* on the clean face has a moment in r²SCAN+rVV10 that differs from rev-vdW-DF2's by over 2 μB, so that energy may include the slab's own magnetism."]}, "run_times": ["a search for a fragment's layers with the learned potential PET-MAD (114 atoms): 1,811 s on 16 vCPUs (AMD EPYC).", "anneals by molecular dynamics, and relaxations with a learned potential, and not DFT (108 atoms): 63 s on one shared H100.", "relaxations with a learned potential, and not DFT, 2 runs (108 to 122 atoms): 2 to 17 s each on one shared H100.", "rev-vdW-DF2 relaxation of a slab in our DFT code, 8 runs (108 to 122 atoms): 74 to 1,975 s each on 16 vCPUs (AMD EPYC, Intel Xeon).", "rev-vdW-DF2 single point on a slab in our DFT code, with a search for lower electronic states, 3 runs (108 atoms): 25 to 234 s each on 16 vCPUs (AMD EPYC).", "a search for a fragment's poses with the learned potential PET-MAD (122 atoms): 1,065 s on 16 vCPUs (AMD EPYC).", "r²SCAN+rVV10 single point on a slab in our DFT code, with a search for lower electronic states (108 atoms): 122 s on 16 vCPUs (AMD EPYC).", "optB88-vdW single point on a slab in our DFT code, with a search for lower electronic states (108 atoms): 81 s on 16 vCPUs (Intel Xeon).", "RPBE single point on a slab in our DFT code, with a search for lower electronic states (108 atoms): 51 s on 16 vCPUs (Intel Xeon).", "rev-vdW-DF2 single point on a slab in our DFT code, with a search for lower electronic states, 2 runs (122 atoms): 214 to 239 s each on 32 vCPUs (AMD EPYC, Intel Xeon).", "rev-vdW-DF2 force constants of an adsorbate by finite differences in our DFT code, 3 runs (122 atoms): 748 to 3,574 s each on 16 vCPUs (AMD EPYC, Intel Xeon).", "r²SCAN+rVV10 single point on a slab in our DFT code, with a search for lower electronic states (122 atoms): 501 s on 32 vCPUs (Intel Xeon).", "optB88-vdW single point on a slab in our DFT code, with a search for lower electronic states (122 atoms): 157 s on 32 vCPUs (AMD EPYC).", "RPBE single point on a slab in our DFT code, with a search for lower electronic states (122 atoms): 95 s on 32 vCPUs (AMD EPYC)."]}